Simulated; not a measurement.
{"formula": "Cu3P", "space_group": "P6_3cm", "property": "Seebeck coefficient against doping and temperature", "of": {"carriers": "electrons"}, "method": {"name": "Boltzmann equation at a constant relaxation time, on r²SCAN's bands with spin–orbit coupling", "program": "The DFT code and BoltzTraP2 26.3.1", "known_error": "In our tests on six undoped semimetals at 300 K, it had the wrong sign in four, and missed the measured coefficients by 9 to 177 μV/K. In later tests with the DFT code on ScAs and WSi₂, whose bands overlap by over 1 eV, it had the right signs, and missed their small coefficients by up to 7 μV/K. Our only test on a doped crystal whose bands overlap by over 0.1 eV in r²SCAN was Cu₃SbSe₄, which is really a semiconductor, and there it missed measured coefficients by up to 340 μV/K."}, "notes": ["BoltzTraP2 interpolated the bands from 636 k-points that symmetry leaves distinct, and misses further points near the edges by about 5 meV.", "Each mass is that of one parabolic band with as many electrons and the same conductivity or Seebeck coefficient. Those are of the electrons alone, and count the undoped crystal's own among them.", "The values without an axis are for grains of all orientations side by side.", "While one sign of carrier conducts, the coefficient depends on how the relaxation time changes with energy, and not on its length. The second set of values has scattering in proportion to the density of states, which in doped crystals missed measurements by more, nearly always falling short, and sometimes had the wrong sign. Among undoped semimetals it had the measured sign in CoSi, NbP, NbAs, TaAs and ScAs, but on r²SCAN's bands not in Fe₂VAl.", "Doping only moves the Fermi level in the static crystal's bands, which is crude at 10²¹ per cm³. Phonon drag and polarons are left out, and whether the crystal can be so doped or so heated isn't calculated.", "The remaining notes are on the crystal's structure and ground state.", "A real form can lie above another if it is made at high pressure or temperature. DFT can also misrank two forms, as r²SCAN puts rutile above anatase, and hcp Co above bcc."], "caution": "Some of these results are doubtful; see the notes after them.", "structure": {"cell": {"a": 6.911, "c": 7.131}, "sites": [["Cu", "2a", 0, 0, 0], ["Cu", "4b", "1/3", "2/3", 0.138], ["Cu", "6c", 0.2725, 0, 0.25], ["Cu", "6c", 0.3827, 0, 0.9014], ["P", "6c", 0.3311, 0, 0.5763]], "relaxed_in": "r²SCAN", "starting_structure": "a calculated one from the Materials Project"}, "values": {"net_doping_per_cm3": [1e+18, 1e+19, 1e+20, 1e+21], "seebeck_coefficient_microvolt_per_K": {"300 K": [34, 34, 34, -43], "600 K": [41, 41, 36, -45], "900 K": [33, 32, 28, -35]}, "seebeck_coefficient_with_scattering_by_density_of_states_microvolt_per_K": {"300 K": [0, 0, 3, 2], "600 K": [14, 15, 18, 20], "900 K": [18, 18, 19, 17]}, "seebeck_coefficient_by_axis_microvolt_per_K": {"a": {"300 K": [47, 47, 46, -45], "600 K": [60, 59, 55, -37], "900 K": [57, 56, 52, -14]}, "c": {"300 K": [12, 12, 14, -42], "600 K": [5, 5, 3, -56], "900 K": [-17, -17, -21, -65]}}, "conductivity_over_relaxation_time_1e18_per_ohm_m_s": {"300 K": [84, 83, 76, 71], "600 K": [88, 87, 84, 83], "900 K": [98, 98, 96, 96]}, "conductivity_over_relaxation_time_by_axis_1e18_per_ohm_m_s": {"a": {"300 K": [80, 79, 70, 63], "600 K": [86, 86, 81, 73], "900 K": [99, 99, 95, 86]}, "c": {"300 K": [91, 91, 88, 88], "600 K": [90, 90, 89, 100], "900 K": [97, 97, 97, 120]}}, "undoped_seebeck_coefficient_microvolt_per_K": {"300 K": 34, "600 K": 41, "900 K": 33}, "undoped_seebeck_coefficient_with_scattering_by_density_of_states_microvolt_per_K": {"300 K": 0, "600 K": 14, "900 K": 18}, "undoped_seebeck_coefficient_by_axis_microvolt_per_K": {"a": {"300 K": 47, "600 K": 60, "900 K": 57}, "c": {"300 K": 12, "600 K": 5, "900 K": -16}}, "undoped_conductivity_over_relaxation_time_1e18_per_ohm_m_s": {"300 K": 84, "600 K": 88, "900 K": 98}, "undoped_conductivity_over_relaxation_time_by_axis_1e18_per_ohm_m_s": {"a": {"300 K": 80, "600 K": 86, "900 K": 99}, "c": {"300 K": 91, "600 K": 90, "900 K": 97}}, "undoped_carriers_of_each_sign_per_cm3": {"300 K": 3.2e+20, "600 K": 3.9e+20, "900 K": 5.2e+20}, "fermi_level_above_the_conduction_band_bottom_eV": {"300 K": [0.28, 0.28, 0.3, 0.44], "600 K": [0.29, 0.29, 0.3, 0.43], "900 K": [0.29, 0.29, 0.3, 0.42]}, "conductivity_mass_in_electron_masses": {"300 K": [0.22, 0.22, 0.23, 0.41], "600 K": [0.26, 0.26, 0.27, 0.4], "900 K": [0.31, 0.31, 0.32, 0.41]}, "seebeck_mass_in_electron_masses": {"300 K": [0.15, 0.15, 0.15, 1.8], "600 K": [0.4, 0.41, 0.45, 1.4], "900 K": [0.67, 0.67, 0.71, 1.2]}, "highest_power_factor_over_relaxation_time_1e10_W_per_m_K2_s": {"300 K": 13, "600 K": 17, "900 K": 12}, "doping_at_that_power_factor_per_cm3": {"300 K": 1e+21, "600 K": 1e+21, "900 K": 1e+21}, "seebeck_coefficient_at_that_power_factor_microvolt_per_K": {"300 K": -43, "600 K": -45, "900 K": -35}, "overlap_of_these_bands_eV": 0.46}, "ground_state": {"method": "r²SCAN", "program": "dft", "energy_above_hull_meV_per_atom": 50, "magnetic_order": "none"}, "notes_on_the_results": {"notes": ["The undoped crystal's own electrons and holes change the coefficient by 10 μV/K or more up to 10²⁰ per cm³ at 300 K, up to 10²¹ at 600 K and up to 10²¹ at 900 K, and the second set's often at heavier doping and lower temperature too. Those values, of which some even have their sign reversed, hang on the overlap, and on giving electrons and holes the same relaxation time. r²SCAN can close a real gap.", "The bands have an overlap of 0.46 eV, against an overlap of 0.47 eV without spin–orbit coupling. A narrow gap or an overlap can change much with the method, and these results with it.", "Within 0.3 eV of their bottom, the conduction bands have minima at a point near k = (0.1, 0.1, 0.03) (6 valleys). Here k is in the reciprocal axes of the conventional cell. Valleys with a barrier of under 15 meV between them count as one.", "If the real crystal has a gap, even HSE06 may leave it too narrow or closed, since the structure was relaxed without one, which can move the bonds that set it.", "The undoped values hang on the overlap, and the coefficient above all on the assumption that electrons and holes have the same relaxation time.", "The highest power factor is sought among the dopings of 10¹⁷ to 10²¹ per cm³ that give the coefficient the carriers' own sign, and leave the Fermi level within 0.5 eV of the overlap. At 300, 600 and 900 K it is still rising at one of those limits. At 300, 600 and 900 K its coefficient is under 100 μV/K in size, so the carriers' own conduction of heat would leave a poor thermoelectric.", "The remaining notes are on the crystal's structure and ground state.", "Another structure of this formula, one built by analogy with a form of Cu₃As, in space group I-43d, lies 39 meV per atom below the crystal."]}, "run_times": {"this_property": ["r²SCAN+SOC single point with band energies, 9 runs (24 atoms, 6×6×6 k-mesh): from 98 s (bands at 28 k-points) to 5.7 min (bands at 69 k-points) on 16 vCPUs (Intel Xeon), summing to 41 min.", "BoltzTraP2, band interpolation and Boltzmann transport (24 atoms, 26 bands, 636 irreducible k-points): 27 s on 4 vCPUs (AMD EPYC).", "BoltzTraP2, band interpolation and search for valleys (24 atoms, 26 bands, 636 irreducible k-points): 18 s on 4 vCPUs (AMD EPYC).", "Together these used 11 vCPU-hours."]}}